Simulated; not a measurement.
{"formula": "BaMg4AgZn2", "space_group": "R-3m", "property": "electric field gradients and quadrupole couplings", "method": {"name": "r²SCAN", "program": "dft", "known_error": "In our tests on 74 crystals, 83 quadrupole couplings of various elements lay typically 10% from the measured ones, and within 25% four times in five, though small ones can be far off."}, "notes": ["The gradients are for atoms at rest. Vzz is the tensor's principal value of largest size. A coupling is the size of eQVzz/h, for the isotope's tabulated quadrupole moment Q (Stone, IAEA, INDC(NDS)-0833, 2021). A site's number counts its element's sites in the structure's order."], "caution": "Some of these results are doubtful; see the notes after them.", "structure": {"cell": {"a": 4.671, "c": 30.838}, "sites": [["Ba", "3a", 0, 0, 0], ["Mg", "6c", 0, 0, 0.1367], ["Mg", "6c", 0, 0, 0.4134], ["Ag", "3b", 0, 0, 0.5], ["Zn", "6c", 0, 0, 0.2392]], "relaxed_in": "r²SCAN", "starting_structure": "a calculated one from the Alexandria database"}, "values": {"sites": {"Ba": {"Vzz_1e21_V_per_m2": -4.13, "asymmetry": 0.0, "isotope": "137Ba", "quadrupole_coupling_size_MHz": 23.6, "highest_NQR_line_MHz": 11.8}, "Mg1": {"Vzz_1e21_V_per_m2": 0.66, "asymmetry": 0.0, "isotope": "25Mg", "quadrupole_coupling_size_MHz": 3.17, "highest_NQR_line_MHz": 0.952}, "Mg2": {"Vzz_1e21_V_per_m2": 0.14, "asymmetry": 0.0, "isotope": "25Mg", "quadrupole_coupling_size_MHz": 0.677, "highest_NQR_line_MHz": 0.203}, "Ag": {"Vzz_1e21_V_per_m2": 2.54, "asymmetry": 0.0}, "Zn": {"Vzz_1e21_V_per_m2": 0.39, "asymmetry": 0.0, "Vzz_axis": "along c", "isotope": "67Zn", "quadrupole_coupling_size_MHz": 1.16, "highest_NQR_line_MHz": 0.348}}}, "ground_state": {"method": "r²SCAN", "program": "dft", "energy_above_hull_meV_per_atom": 93, "magnetic_order": "none"}, "notes_on_the_results": {"notes": ["At Zn, a coarser mesh of k-points changes the gradient by 13%.", "At Ba, Mg1, Mg2 and Ag, a coarser mesh of k-points may change the gradient by up to a quarter, or by 0.04 × 10²¹ V/m² where it is small."]}, "run_times": {"this_property": ["r²SCAN single point with electric field gradients, 2 runs (8 atoms): 12 s (1,323 k-points) and 17 s (2,700 k-points) on 16 vCPUs (AMD EPYC)."]}}